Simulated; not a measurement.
{"formula": "LiCeBi2", "space_group": "P4/nmm", "property": "magnetic ground state among collinear orders", "method": {"name": "r²SCAN+rVV10", "program": "dft", "known_error": "On compounds of Ce, Yb and the actinides in our tests, it told rightly whether a magnet has a net moment or is an antiferromagnet in 29 of 41, and gave moments to 30 of 43 that have no magnetic order. Its competing phases and elements may have used any of our builds. Put on one zero, their energies agreed within 0.13 meV per atom in nine of ten, but about one magnetic run in fifty ended in another state."}, "notes": ["The moments are spins alone, and a site's is that within a sphere whose radius is about 0.4 of its atom's shortest bond.", "The values with spin–orbit coupling rest on a further run, with no atom moved and the spins started along c. All the others leave it out. A small change in Ce's spin doesn't show that the coupling matters little.", "r²SCAN leaves the 4f electron of trivalent Ce at the Fermi level, which can make an insulator a metal. A partly filled 4f shell has several states in r²SCAN, and a calculation can end in one that is up to 0.1 eV per atom above the lowest.", "r²SCAN+rVV10 can give a metal moments that are too large, or that the real one lacks, and can choose the wrong order.", "The moment on Ce is the spin alone, without the orbital moment, which opposes the spin and is usually larger."], "caution": "Some of these results are doubtful; see the notes after them.", "values": {"magnetic_order": "antiferromagnetic", "kind_of_order_is_decided_in_this_method": false, "net_moment_μB_per_formula_unit": 0.0, "site_moments_μB": {"Ce": [1.0, -1.0]}, "with_spin_orbit": {"sizes_of_spin_moments_μB": {"Ce": 1.01}}, "without_it_on_the_same_k_points": {"sizes_of_spin_moments_μB": {"Ce": 0.99}}, "list_of_orders": [{"order": "the ground state's order (spins opposed in all of the Ce–Ce pairs at 4.49 Å, half at 6.05 Å and half at 6.49 Å)", "energy_meV_per_magnetic_atom": -144}, {"order": "spins opposed in half of the Ce–Ce pairs at 4.49 Å, half at 6.05 Å and half at 6.49 Å", "energy_meV_per_magnetic_atom": -131}, {"order": "spins opposed in none of the Ce–Ce pairs at 4.49 Å, all at 6.05 Å and all at 6.49 Å", "energy_meV_per_magnetic_atom": -16.1}, {"order": "spins opposed in none of the Ce–Ce pairs at 4.49 Å, all at 6.05 Å and none at 6.49 Å", "energy_meV_per_magnetic_atom": -15.7}, {"order": "parallel spins", "energy_meV_per_magnetic_atom": 0}]}, "measured": ["Measured: saturation moment per atom 0.315 μB (tetragonal CeTX2 type, in a saturating field, in the basal plane, 1.8 K, isothermal magnetisation)."], "structure": {"origin_choice": 2, "cell": {"a": 4.495, "c": 10.848}, "sites": [["Li", "2a", 0.75, 0.25, 0], ["Ce", "2c", 0.25, 0.25, 0.2585], ["Bi", "2b", 0.75, 0.25, 0.5], ["Bi", "2c", 0.25, 0.25, 0.8376]], "relaxed_in": "r²SCAN+rVV10", "starting_structure": "a calculated one from the Open Quantum Materials Database"}, "ground_state": {"method": "r²SCAN+rVV10", "program": "dft", "energy_above_hull_meV_per_atom": 0}, "notes_on_the_results": {"notes": ["By their coarse meshes of k-points, the list's energies can be several meV off.", "The magnetic order is undecided, since the states that were compared may fill their orbitals differently. The values are for the one that ends lowest. Spins are opposed in all of the Ce–Ce pairs at 4.50 Å and in half at 6.13 Å. The spins form alternating (110) layers, 3.2 Å apart.", "This is the lowest state found from seven collinear starts. The list's distances and energies, per Ce, are from rougher runs with fewer k-points, on the structure relaxed from parallel spins. With the two compared states relaxed and with the full k-points, this state lies 140 meV per Ce below parallel spins. The list leaves out further states, from −3.3 up.", "In our runs on such 4f spins, the parallel order and the best opposed one mostly lie within a few meV, so a difference this large probably comes from another filling of the 4f orbitals. So the order is in doubt.", "Spin–orbit coupling takes the ground state's density of states at the Fermi level from 0.46 to 0.24 per eV per atom."]}}